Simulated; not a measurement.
{"formula": "Mg2SnGeP4", "space_group": "I-4", "property": "point defect", "of": {"defect": "Ge vacancy"}, "method": {"name": "HSE06 supercell at one k-point, with the atoms held where r²SCAN left them after a search in PBEsol, and corrected for its size", "program": "VASP 6.6.1, with our DFT code for the band gap and the permittivities, and pydefect 0.10.1 for the correction", "known_error": "This sort of defect wasn't checked systematically, but donors' levels deeper than 0.1 eV were 0.3 eV from measured ones on average, and anion vacancies' 0.5 eV."}, "notes": ["Charges from +4 to −4 were calculated, in a supercell of 48 atoms whose images lie 10.8 Å apart. There, at one mean-value k-point, away from Γ, VASP relaxed 57 defect structures with PBEsol, and then, with r²SCAN, the best at each charge that the defect held. A relaxation stops, often at its first step in the second functional, once it is predicted to gain under 4 meV more in the first or 8 meV in the second, and that gain is counted. One that runs out of steps may have up to 50 meV left. The size correction (after Kumagai and Oba) uses a static permittivity of 10.5 to 11.1 by axis.", "VASP then ran HSE06 on seven of the defect's structures and on the perfect cell, with the atoms held. Those are the states that were stable in r²SCAN or might become so, and the hybrid hasn't tested any other charge. The valence-band top is the perfect cell's highest level, moved by r²SCAN's step from its k-point to the true top, and the gap of 2.3 eV is HSE06's by our DFT code. These values leave out spin–orbit coupling, which hardly changes the ground state's gap.", "At a charge of −2 or above, the vacancy's holes can bond the anions around it in many ways. So further starting structures brought those anions together, or moved one towards the empty site. The most promising new structures, if any, were also relaxed in r²SCAN, and count where it finds them clearly lower. A still lower one isn't ruled out.", "The remaining notes are on the crystal's structure and ground state.", "The gap in r²SCAN is typically 20 to 30% too narrow, by our tests."], "caution": "Some of these results are doubtful; see the notes after them.", "values": {"host_band_gap_eV": 2.27, "stable_charges": [2, 0, -2], "further_charges_may_be_stable": true, "transition_levels": [{"charges": "+2/0", "above_valence_band_eV": 0.55, "below_conduction_band_eV": 1.73}, {"charges": "0/-2", "above_valence_band_eV": 1.85, "below_conduction_band_eV": 0.42}]}, "structure": {"cell": {"a": 5.827, "c": 11.085}, "sites": [["Mg", "2a", 0, 0, 0], ["Mg", "2c", 0, 0.5, 0.25], ["Sn", "2b", 0, 0, 0.5], ["Ge", "2d", 0, 0.5, 0.75], ["P", "8g", 0.2329, 0.2652, 0.6309]], "relaxed_in": "r²SCAN", "starting_structure": "a calculated one from the Open Quantum Materials Database"}, "ground_state": {"method": "r²SCAN", "program": "our DFT code", "energy_above_hull_meV_per_atom": 7, "magnetic_order": "none"}, "notes_on_the_results": {"notes": ["As the Fermi level rises through the gap, the defect's charge goes from +2 to 0, then −2. (+2/0) lies 0.55 eV above the valence-band top and 1.73 eV below the conduction-band bottom. It takes more than one electron at once, but there the charge +1 lies 0.00 eV higher, so near that a negative U isn't shown. (0/−2) lies 1.85 eV above the valence-band top and 0.42 eV below the conduction-band bottom. It takes more than one electron at once (negative U), and there the charge −1 lies 0.23 eV higher.", "Counting from the valence-band top, the study from r²SCAN's energies, in the same gap, has (+2/+1) at 0.44 eV; (+1/0) at 0.54 eV; (0/−2) at 1.79 eV.", "At a charge of −2, one P atom nearby moves 1.7 Å towards the site, and then has 2 P at 2.19 Å, while one other P atom moves 1.6 Å towards the site, and 4 atoms have between them formed 3 P–P bonds of 2.20 Å. At a charge of 0, one P atom nearby moves 2.4 Å, into the empty site, and then has 3 P at 2.22 to 2.25 Å. At a charge of +2, one P atom nearby moves 2.3 Å, into the empty site, and then has 3 P at 2.22 Å.", "At a charge of 0 and +2 it has in effect become P on Ge's site beside a vacancy of P. No barrier to that change was calculated, so a plain vacancy may persist, with other levels. Only the nearest neighbours are listed, so longer bonds may be left out."]}, "run_times": {"this_property": ["Our DFT code, r²SCAN single point (8 atoms, 4×4×4 k-mesh): 5 s on 4 vCPUs (Intel Xeon 6975P-C).", "Our DFT code, HSE06 single point with band energies (8 atoms, 4×4×4 k-mesh, bands at 2 k-points): 51 s on 16 vCPUs (AMD EPYC).", "Our DFT code, r²SCAN single point with band energies (8 atoms, 5×5×5 k-mesh, bands at 4 k-points): 8 s on 4 vCPUs (AMD EPYC).", "Our DFT code, r²SCAN DFPT Γ-point phonons, permittivity and Born charges with their ground state (8 atoms, 75 k-points, 7×7×7 k-mesh for the density and further k-points of its own for the field's response): 69 s on 4 vCPUs (AMD EPYC 9R45).", "pydefect, finite-size charge corrections, 62 runs: 1 to 4 s each on 4 vCPUs, summing to 2.3 min.", "Its runs, timed or not, include those on the perfect crystal, and the semilocal search for the defect's structures."]}}